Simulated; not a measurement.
{"formula": "Y5ZrIn6", "space_group": "C2/m", "property": "magnetic ground state among collinear orders", "method": {"name": "r²SCAN", "program": "dft", "known_error": "On metals with no moment on V to Ni or in an f shell in our tests, it told rightly whether a magnet has a net moment or is an antiferromagnet in 4 of 7, gave moments to 7 of 18 that have no magnetic order, and made weak magnets' moments several times too large. Its competing phases and elements may have used any of our builds. Put on one zero, their energies agreed within 0.13 meV per atom in nine of ten, but about one magnetic run in fifty ended in another state."}, "notes": ["The moments are spins alone, and a site's is that within a sphere whose radius is about 0.4 of its atom's shortest bond.", "A label such as Y1 counts that element's sites, in the structure's order.", "r²SCAN can give a metal moments that are too large, or that the real one lacks, and can choose the wrong order."], "caution": "Some of these results are doubtful; see the notes after them.", "values": {"magnetic_order": "antiferromagnetic", "kind_of_order_is_decided_in_this_method": true, "net_moment_μB_per_formula_unit": 0.0, "site_moments_μB": {"Y1": [0.3, -0.3], "Y2": [0.27, -0.27], "Y3": [0.27, -0.27], "Zr": [0.74, -0.74]}, "list_of_orders": [{"order": "the ground state's order (spins opposed in none of the Y1–Zr pairs at 3.38 Å, none of the Y2–Y3 pairs at 3.48 Å, all at 4.30 Å, all of the Y3–Zr pairs at 4.53 Å and none of the Y2–Zr pairs at 4.78 Å)", "energy_meV_per_magnetic_atom": -25}, {"order": "parallel spins", "energy_meV_per_magnetic_atom": 0}, {"order": "spins opposed in half of the Y1–Zr pairs at 3.38 Å, none of the Y2–Y3 pairs at 3.48 Å, none at 4.30 Å, none of the Y3–Zr pairs at 4.53 Å and half of the Y2–Zr pairs at 4.78 Å (0.2 μB on only 4/5 of the Y)", "energy_meV_per_magnetic_atom": 27}]}, "structure": {"cell": {"a": 16.297, "b": 6.751, "c": 5.597, "beta": 94.22}, "sites": [["Y", "2a", 0, 0, 0], ["Y", "4i", 0.1683, 0, 0.6796], ["Y", "4i", 0.333, 0, 0.3166], ["Zr", "2b", 0, 0.5, 0], ["In", "4h", 0, 0.2599, 0.5], ["In", "8j", 0.161, 0.2556, 0.1808]], "relaxed_in": "r²SCAN", "starting_structure": "a calculated one from the Alexandria database"}, "ground_state": {"method": "r²SCAN", "program": "dft", "energy_above_hull_meV_per_atom": 30}, "notes_on_the_results": {"notes": ["By their coarse meshes of k-points, the list's energies can be several meV off.", "Spins are opposed in all of the Zr–Zr pairs at 5.60 Å and in none at 6.75 Å.", "This is the lowest state found from seven collinear starts. The list's distances and energies, per Zr, are from rougher runs with fewer k-points, on the structure relaxed from parallel spins. With the full k-points, this state lies 25 meV per Zr below parallel spins. Relaxing the crystal in its magnetic order failed or led to another order, so its structure is not its own minimum. The list leaves out further states, from +36 up."]}}